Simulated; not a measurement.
{"property": "migration barrier of a dopant or an impurity", "host": "TiSi2", "host_structure": "C54", "guest": "In", "defect": "In on a site of Ti, paired with a vacancy of Ti", "definition": "The highest point of the lowest path that was found on which the guest can travel without end in at least one direction, counted from the defect's lowest form (a form is a relaxed local minimum). As for diffusion in equilibrium, the path needn't pass through that form, though a guest that starts there has to get out of it first. Only paths on which the vacancy stays within 4.9 Å of the guest's site count, so the path has any way that the vacancy needs round the guest as well as their exchange. At most one host atom may be on a site of another element, and it has to stay near the guest. It leaves out the energy to form the vacancy.", "method": "Plane-wave PAW DFT in our DFT code, on the host's r²SCAN lattice, with the supercell fixed and all atoms free. Forms were relaxed from many starts and joined by climbing-image elastic bands, in r²SCAN at 420 eV, in 96 sites with 2×2×2 k-points. In all it took 54 relaxations and 101 bands in r²SCAN. r²SCAN's barrier is from single points on the deciding structures, at 520 eV with 4×4×4 k-points. It has no spin polarisation. There is no zero-point, thermal, spin–orbit or added dispersion term.", "known_errors": "r²SCAN missed 10 measured activation energies of solutes in Cu and Al by 0.23 eV on average (at worst 0.56 too low). No other host was checked. The search can miss a lower form or path. A second one, with other random starts and twice the effort, moved 3 of 97 barriers by over 0.1 eV. VASP, on the same structures, came within 0.02 eV of 18 r²SCAN barriers of closed-shell defects in hosts with a gap, on average, and 0.11 at worst.", "migration_barrier_eV": {"r2SCAN": 4.07}, "r2SCAN_barrier_is_for_travel": "along [1 0 1]", "directions": {"about": "These are r²SCAN's as relaxed, and those by extent count from form A. Directions and planes are in the conventional cell, and stand for their equivalents, which together may span more dimensions than one path does. All but the lowest had a lighter search, and so are upper bounds.", "r2SCAN_barriers_by_extent_of_travel_eV": {"along [1 0 1]": 4.03, "in all three dimensions": 4.2}}, "path": {"about": "Structures and energies here are r²SCAN's as relaxed, before the final single points, and energies count from form A. A letter stands for all of a form's copies by symmetry, and a hop may be taken either way. Up to five of the lowest forms are listed, with those on the path. Other atoms than those named may lie well off their sites.", "forms": {"A": {"r2SCAN_energy_eV": 0.0, "is": "In on a site of Ti, with a site of Ti empty 3.2 Å from its own. Nearest to the guest are 10 Si at 2.71 to 3.00 Å and 3 Ti at 3.17 to 3.23 Å."}, "B": {"r2SCAN_energy_eV": 0.07, "is": "In on a site of Ti, with a site of Ti empty 4.9 Å from its own. Nearest to the guest are 10 Si at 2.70 to 3.03 Å and 4 Ti at 3.12 to 3.31 Å."}, "C": {"r2SCAN_energy_eV": 0.13, "is": "In on a site of Ti, with a site of Ti empty 4.7 Å from its own. Nearest to the guest are 10 Si at 2.70 to 3.02 Å and 4 Ti at 3.13 to 3.27 Å."}, "D": {"r2SCAN_energy_eV": 0.25, "is": "In on a site of Ti, with a site of Ti empty 4.8 Å from its own. Nearest to the guest are 4 Si at 2.72 to 2.73 Å, 6 Si at 2.93 to 3.05 Å and 4 Ti at 3.16 to 3.21 Å."}, "E": {"r2SCAN_energy_eV": 0.28, "is": "In on a site of Ti, with a site of Ti empty 4.8 Å from its own. Nearest to the guest are 4 Si at 2.72 to 2.74 Å, 6 Si at 2.96 to 3.01 Å and 4 Ti at 3.16 to 3.19 Å."}, "F": {"r2SCAN_energy_eV": 1.12, "is": "In 0.5 Å from a site of Si, with a site of Ti empty 2.5 Å from its own, and a host atom on another element's site. Nearest to the guest are 2 Si at 2.63 to 2.64 Å, 3 Ti at 2.78 to 3.01 Å and 6 Si at 2.86 to 3.10 Å."}, "G": {"r2SCAN_energy_eV": 1.17, "is": "In 0.4 Å from a site of Ti, with a site of Si empty 2.5 Å from its own, and a host atom on another element's site. Nearest to the guest are 9 Si at 2.63 to 3.19 Å and at least 3 Ti at 3.04 to 3.17 Å."}}, "hops": [{"hop": 1, "between": ["A", "A"], "largest_moves": "In by 3.1 Å", "r2SCAN_energies_along_it_eV": [0.0, 0.17, 0.56, 0.95, 1.13, 0.95, 0.56, 0.17, 0.0]}, {"hop": 2, "between": ["A", "B"], "largest_moves": "Ti by 3.2 Å", "r2SCAN_energies_along_it_eV": [0.0, 0.72, 2.91, 3.85, 4.03, 3.76, 2.96, 1.72, 0.47, 0.07], "is_the_highest": true}, {"hop": 3, "between": ["B", "G"], "largest_moves": "Si by 2.1 Å", "r2SCAN_energies_along_it_eV": [0.07, 0.29, 0.81, 1.16, 1.19, 1.18, 1.17]}, {"hop": 4, "between": ["F", "G"], "largest_moves": "In by 1.7 Å", "r2SCAN_energies_along_it_eV": [1.12, 1.16, 1.21, 1.2, 1.17]}, {"hop": 5, "between": ["F", "F"], "largest_moves": "Si by 2.5 Å, Si by 2.4 Å, Si by 2.3 Å and In by 0.9 Å", "r2SCAN_energies_along_it_eV": [1.12, 1.33, 2.0, 2.46, 2.26, 1.94, 1.97, 1.79, 1.25, 1.12]}], "a_sequence_of_hops_that_repeats": [1, 2, 3, 4, 5, 4, 3, 2], "at_the_highest_saddle": "Nearest to the guest are 10 Si at 2.67 to 3.08 Å and 3 Ti at 3.09 to 3.31 Å."}, "r2SCAN_as_relaxed_by_sites_in_the_supercell_eV": {"96": 4.03}, "structures": {"about": "The cells are the host's r²SCAN ones. The atoms are those within 4.5 Å of the guest, in Å from it, as r²SCAN relaxed them. The saddle needn't lie beside the lowest form.", "space_group": "Fddd (70)", "conventional_cell_ang": [[4.78, 0.0, 0.0], [0.0, 8.231, 0.0], [0.0, 0.0, 8.519]], "supercell_ang": [[0.0, 8.231, -8.519], [0.0, -8.231, -8.519], [-9.56, 8.231, 0.0]], "lowest_form": ["In 0.00 0.00 0.00", "Si 1.35 -0.83 -2.20", "Si 1.28 0.84 2.26", "Si -1.24 -0.85 2.29", "Si -1.26 0.96 -2.23", "Si -2.47 -1.56 -0.09", "Si -2.53 1.48 0.10", "Si 2.57 1.48 -0.01", "Si -0.05 -2.96 0.01", "Si 2.59 -1.45 0.10", "Si 0.03 3.00 0.04", "Ti 1.19 2.06 -2.09", "Ti 1.19 -2.05 2.14", "Ti -1.14 2.10 2.18", "Si 1.22 -3.37 -2.11", "Si -1.18 3.44 -2.09", "Si -3.55 -0.67 -2.13", "Si -1.19 -3.39 2.18", "Si 1.25 3.40 2.15", "Si -3.56 0.70 2.19", "Si 3.61 0.70 -2.12", "Si 3.64 -0.68 2.20", "Si -0.07 -1.40 -4.16", "Si 0.05 1.32 -4.27"], "highest_saddle": ["In 0.00 0.00 0.00", "Si 1.49 -0.85 -2.05", "Si -1.13 -0.90 2.36", "Si 1.35 0.74 2.32", "Si -2.47 1.41 0.20", "Si -1.37 0.70 -2.43", "Si -2.43 -1.56 -0.08", "Si 0.11 2.93 0.13", "Si 0.04 -2.94 0.07", "Si 2.65 1.40 0.09", "Si 2.68 -1.50 0.19", "Ti 1.27 1.98 -2.00", "Ti -1.08 2.09 2.28", "Ti 1.28 -2.10 2.22", "Si -1.08 3.34 -2.02", "Si -3.62 -0.43 -1.95", "Si 1.29 -3.42 -2.02", "Si 1.34 3.32 2.24", "Si -3.47 0.64 2.32", "Si -1.09 -3.42 2.25", "Si 3.70 0.62 -2.01", "Si 0.19 -1.46 -4.07", "Ti -2.24 -1.79 -3.33", "Si 3.71 -0.73 2.27", "Si 0.16 1.36 -4.21"]}, "warnings_in_any_run_including_those_set_aside": {"cutoff_below_recommended": "The cutoff of 420 eV is below the recommended 500 eV.", "neb_electronic_states": "The barrier may be based on energies from two different electronic states.", "neb_end_point": "The last end point is at least 1.887 eV higher than another geometry on the same side of the energy maximum, so the barrier from this end point is underestimated.", "barrier_in_doubt": "The path is highest at an end point, so it has no barrier, to the accuracy of force_tolerance."}, "run_times": ["a stretch of the search, which is many r²SCAN relaxations and elastic bands, in our DFT code, 8 runs (95 atoms): 2,848 to 6,897 s each on 16 vCPUs (AMD EPYC).", "r²SCAN single point, at the higher cutoff and on the finer mesh, in our DFT code, 7 runs (95 atoms): 143 to 222 s each on 16 vCPUs (AMD EPYC)."]}